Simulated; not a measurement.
{"film": "amorphous In–Ga–Zn oxide (In:Ga:Zn = 1:3:6)", "defect": "an oxygen vacancy", "series": "Oxygen vacancies in amorphous In–Ga–Zn oxide (In:Ga:Zn = 1:3:6), from site to site", "method": "Plane-wave PAW DFT in our DFT code, at the one k-point (¼, ¼, ¼) and at the film's own fixed lattice. r²SCAN found the structures, with the middle of a smooth cutoff at 330 eV in the searches and then at 540 eV. HSE06, DD-PBE0 and HISS are single points at those structures, at 510 eV. DD-PBE0 has 1/ε∞ = 0.288 of exact exchange, by the film's calculated ε∞, and HISS is a double range-separated hybrid. An even number of electrons was relaxed without spin, and then tested for a lower magnetic state in r²SCAN, but in the hybrids only at saddles with a narrow gap. \"HSE06, relaxed\" is no single point, but has each structure converged again in HSE06. At each charge DFT relaxed starting structures about the site, and for a full shell that stayed there a learned potential proposed more. The lowest form at the site was taken, which needn't be the lowest in the cell. Where hops were searched, it then settled, step by step, into any lower minimum that it reaches with its electrons kept, either over less than 0.2 eV or, if that minimum is no hop away, by a way no higher than its lowest hop. Values are for the settled form unless they say otherwise. A vacancy lies at that O site of the perfect film which is left over when all O are matched to those by the least movement, so it can move while trapped electrons stay on some of the same metals. An ionised one often settles at another site, and its main level then includes that move. Annealing, which wasn't done, would let an ionised one find lower sites and the glass close up further about it, and so raise its levels. A formation energy has the Fermi level at the conduction edge, counts O from ½O₂ and H from ½H₂ at rest, and has Kumagai and Oba's correction for a charge's images. A level (q/q′) is the Fermi level at which those charges tie. Levels are counted from the same method's conduction edge in the perfect cell, with its atoms at rest, so a negative one is in the gap and a positive one in the band. That edge is at Γ, from a 2×2×2 mesh. Electrons that spread over more than a quarter of the atoms are the band's, and give no value. Atoms' shares and charges, lengths and harmonic wavenumbers are r²SCAN's. A free energy adds the ideal gas and three modes for each atom that comes or goes, and no other change in the film's vibrations or edges. To see whether the glass itself had relaxed, each full shell's form was undone, with any missing O put back in the best of up to 25 holes. A form one hop away wasn't, and may include such a gain. It's the end of one of the lowest few hops, and others may end lower. In, Ga and Zn count as bonded to O within 2.65, 2.35 and 2.5 Å, and to H within 2.45, 2.2 and 2.25. A bond to O is broken or made if it passes that by 0.15 Å on both sides. Coordinates are in Å from the O, the vacant site, the H or the middle of two H.", "film's_making": "The film is modelled by 8 cubic, periodic and stoichiometric cells of 154 atoms, with no surface and no hydrogen of their own. A learned potential cooled each from a melt, at 10 K/ps from 1,900 to 700 K, at no pressure. r²SCAN relaxed the cells to zero pressure, though a cube keeps a shear stress of about 1 GPa, and aged them: it put a vacancy (neutral, and +2) or a proton at each O, or a hydride beside each metal atom, relaxed, undid that and relaxed again, and kept any form that was over 0.04 eV lower with no O–O or metal–metal bond. A wider search can still find lower ones. A sputtered or ALD film isn't made so, and its structure may differ.", "known_errors": "At 34 sites r²SCAN's search was repeated with twice the effort and another seed. Of their 60 forms, 49 kept their energy within 0.05 eV. Seven came out lower, by up to 0.4 eV (about 30% of r²SCAN's gap), and four higher, by up to 0.75. Forms in five compositions were relaxed again in cells eight times as large, in r²SCAN at the lower cutoff and with no new search. Some bare vacancies then gave their electrons to the band, and fell by 0.4 to 1.5 eV (30% of r²SCAN's gap or more), so the small cell can hold forms that a film wouldn't. They were all three neutral ones whose filled level lay within 0.3 eV of the conduction edge, three of 13 from there to 0.7, and seven of nine at +1 within 0.6, but none of 13 deeper forms. With electrons kept at the defect, 39 levels moved by 0.05 eV (root mean square; 4% of that gap), and 81 formation energies by 0.06, but 20 others, in which more than five atoms move over 0.5 Å, by 0.18 (15%). At the same structures, 16 r²SCAN levels differed in VASP by 0.04 eV, and 40 formation energies by 0.07 (root mean squares; 3 and 5% of the gap). From each method's conduction edge, 29 levels lay on average 0.57 eV higher in r²SCAN than in the RPA with G₀W₀'s edge, and 0.40 higher in HSE06 (19 and 14% of G₀W₀'s gap). DD-PBE0's and HISS's differed from the RPA's by 2 and 5% of it (root mean squares), though their gaps are 17% wider. Where the ionised vacancy barely stays at its site, how far it settles depends on the search. ", "lab_check": "We found no measured thermodynamic level or formation energy of this defect in an amorphous film, so those and their trends with composition are unchecked. In crystalline ZnO, each method makes the vacancy deep, with no stable +1 charge, as is observed. Its filled level's depth there was 32% (1.0 eV) less than its absorption peak's energy in HSE06, which misses our bar of 0.8 eV, and 9 to 11% less in DD-PBE0 and HISS. With no bar set, 53 neutral vacancies' filled levels in amorphous InGaZnO₄ were compared with the mean optical depths of states in two sorts of transistor, which were put down to vacancies only by comparison with DFT. On average HSE06's were 17 and 31% too shallow, DD-PBE0's 36 and 13% too deep, and HISS's within 15%. HSE06's gap of amorphous InGaZnO₄ is 21% under measured ones, and DD-PBE0's and HISS's are 8 to 9% over.", "cell": {"atoms": "In7 Ga21 Zn42 O84", "side_Å": 12.53, "film's_density_g/cm³": 5.44}, "site": "cell 3, site 132 (Ga2Zn), an O that was chosen at random, apart from its cell's others", "that_O_in_the_perfect_film": {"its_metals_(and_how_many_O_each_has)": "Ga at 1.80 Å (4 O), Ga at 1.81 Å (4 O), Zn at 2.01 Å (4 O)", "Bader_charge_e": -1.34, "electron's_potential_energy_over_the_mean_at_O_eV": -0.07, "atoms_within_3.5_Å_xyz": "O 0.00 0.00 0.00; Ga 1.03 1.26 -0.77; Ga -1.51 -1.00 -0.07; Zn 0.97 -0.70 1.62; O -0.77 -2.64 0.39; O 2.09 0.41 -1.95; O -2.75 -0.11 0.90; O -0.16 2.58 -1.32; O 2.13 -1.93 0.58; O 1.27 1.18 2.47; Zn 0.87 -2.84 -0.73; O -0.48 -1.02 2.95; O 2.30 2.29 0.14; O -2.47 -1.43 -1.61"}, "cell's_gap_eV": {"r²SCAN": 1.51, "HSE06": 2.72, "DD-PBE0": 3.8, "HISS": 3.64, "HSE06, relaxed": 2.77}, "calculated_static_permittivity_in_the_correction": 11.7, "charges": [{"charge": "+2", "starting_structures": "28, of which 3 went to another place or bonding", "film's_change": {"furthest_move": "O by 1.35 Å", "move_over_0.5_Å": "6 O, 2 Ga and 3 Zn", "bonds_broken": "1 Ga–O and 5 Zn–O", "bonds_made": "4 Ga–O and 5 Zn–O"}, "atoms_within_3.5_Å_xyz": "O 0.65 1.03 1.32; Ga 1.20 1.31 -0.43; Zn 0.75 -0.95 1.55; O 1.68 0.05 -1.60; O -0.54 -2.45 0.49; Ga -2.11 -1.72 -0.22; O -0.06 2.50 -1.18; O -2.72 -0.26 0.68; O 2.13 -1.93 0.59; Zn 0.96 -2.75 -0.84; O -0.48 -1.02 3.01; O -1.99 -1.55 -2.01; Zn -2.33 -0.27 2.57", "formation_energy_eV": {"r²SCAN": 3.57, "HSE06": 3.98, "DD-PBE0": 4.97, "HISS": 5.2, "HSE06, relaxed": 4.02}, "of_which_the_images'_correction_in_r²SCAN_eV": 0.42, "a_lower_form_one_hop_away": {"hop": "the vacancy moves", "barrier_in_r²SCAN_eV": 0.87, "formation_energy_eV": {"r²SCAN": 2.84, "HSE06": 3.05, "DD-PBE0": 3.96, "HISS": 3.88, "HSE06, relaxed": 3.1}}}, {"charge": "+1", "starting_structures": "4, of which 2 gave electrons to the conduction band", "trapped_electrons": {"of_the_highest_filled_level": "Ga with 3 O has 36% (and gains 0.58 e)"}, "film's_change": {"furthest_move": "O by 1.23 Å", "move_over_0.5_Å": "2 O and 1 Zn", "bonds_broken": "1 Zn–O", "bonds_made": "1 Ga–O"}, "trapped_electrons'_Kohn–Sham_level_eV": {"r²SCAN": -0.89, "HSE06": -1.51, "DD-PBE0": -2.47, "HISS": -2.1, "HSE06, relaxed": -1.5}, "formation_energy_eV": {"r²SCAN": 4.3, "HSE06": 4.47, "DD-PBE0": 5.0, "HISS": 5.22, "HSE06, relaxed": 4.49}, "of_which_the_images'_correction_in_r²SCAN_eV": 0.13}, {"charge": "0", "starting_structures": "34, of which 8 gave electrons to the conduction band", "trapped_electrons": {"of_the_highest_filled_level": "Ga with 3 O has 16% (and gains 0.66 e), Ga with 3 O has 14% (and gains 0.57 e)", "closest_of_those_metals": "Ga–Ga at 2.58 Å, against 3.47 in the perfect film"}, "film's_change": {"furthest_move": "Ga by 1.23 Å", "move_over_0.5_Å": "2 Ga, 3 Zn and 2 O", "bonds_broken": "1 Ga–O and 2 Zn–O", "bonds_made": "1 Ga–O and 3 Zn–O"}, "atoms_within_3.5_Å_xyz": "Ga -0.72 -0.69 0.85; Ga 0.80 0.97 -0.42; O 1.89 0.27 -1.74; O -2.47 -0.05 0.93; O -0.76 -2.53 0.37; O -0.19 2.45 -1.18; O 2.14 -1.87 0.59; O -0.28 -1.02 2.74; Zn 1.79 -0.72 2.30; Zn 0.83 -2.81 -0.74; O 2.23 2.16 0.20; O 1.28 1.25 2.69", "trapped_electrons'_Kohn–Sham_level_eV": {"r²SCAN": -1.28, "HSE06": -2.08, "DD-PBE0": -3.07, "HISS": -2.75, "HSE06, relaxed": -2.07}, "formation_energy_eV": {"r²SCAN": 3.49, "HSE06": 3.41, "DD-PBE0": 3.53, "HISS": 3.93, "HSE06, relaxed": 3.41}, "a_lower_form_one_hop_away": {"hop": "the vacancy moves", "barrier_in_r²SCAN_eV": 1.12, "formation_energy_eV": {"r²SCAN": 3.07, "HSE06": 2.87, "DD-PBE0": 2.94, "HISS": 3.25, "HSE06, relaxed": 2.86}}}], "level_(+2/0)_from_the_conduction_edge_eV": {"r²SCAN": -0.04, "HSE06": -0.28, "DD-PBE0": -0.72, "HISS": -0.63, "HSE06, relaxed": -0.31}, "that_level_with_the_lower_forms_one_hop_away_eV": {"r²SCAN": 0.12, "HSE06": -0.09, "DD-PBE0": -0.51, "HISS": -0.32, "HSE06, relaxed": -0.12}, "stable_charge_at_the_conduction_edge,_before_any_hop": {"r²SCAN": "0", "HSE06": "0", "DD-PBE0": "0", "HISS": "0", "HSE06, relaxed": "0"}, "those_methods_agree_on_it": true, "levels_with_every_charge_at_the_chosen_site_eV": {"(+2/+1)": {"r²SCAN": 0.73, "HSE06": 0.49, "DD-PBE0": 0.02, "HISS": 0.02, "HSE06, relaxed": 0.47}, "(+1/0)": {"r²SCAN": -0.81, "HSE06": -1.06, "DD-PBE0": -1.47, "HISS": -1.29, "HSE06, relaxed": -1.08}}, "correlation_energy_U_there,_the_second_electron's_level_less_the_first's_eV": {"r²SCAN": -1.55, "HSE06": -1.55, "DD-PBE0": -1.5, "HISS": -1.31, "HSE06, relaxed": -1.55}, "notes": ["At charge +2, the film doesn't go back once the defect is undone, but in r²SCAN stays 0.70 eV over where it began.", "At charge 0, the film doesn't go back once the defect is undone, but in r²SCAN stays 0.13 eV over where it began.", "In r²SCAN, the other charge is the stable one after that hop."], "note_on_the_runs": "A run of rough relaxations has up to four, with the time of all and the steps of the longest.", "run_times": ["rough r²SCAN relaxations of a search, in our DFT code, 41 runs (153 to 154 atoms): 45 to 621 s each on 8 vCPUs (AMD EPYC, Intel Xeon).", "relaxations with a learned potential, and not DFT, 2 runs (153 atoms): 5 to 8 s each on one shared H100.", "r²SCAN relaxation and single point, in our DFT code, 5 runs (153 to 154 atoms): 125 to 920 s each on 8 vCPUs (AMD EPYC, Intel Xeon).", "single points in HSE06, DD-PBE0, HISS, with the search for lower states, in our DFT code, 3 runs (153 to 154 atoms): 33 to 47 s each on one H200.", "HSE06 relaxation and single point, in our DFT code, 3 runs (153 to 154 atoms): 18 to 21 s each on one H200.", "rough r²SCAN relaxations of a search, in our DFT code, 2 runs (153 atoms): 278 to 439 s each on 4 vCPUs (AMD EPYC).", "single points in HSE06, DD-PBE0, HISS, with the search for lower states, in our DFT code (153 atoms): 114 s on one H100.", "HSE06 relaxation and single point, in our DFT code (153 atoms): 55 s on one H100.", "the molecule O₂ in each method, in our DFT code (2 atoms): 270 s on 8 vCPUs (AMD EPYC).", "r²SCAN force constants by finite differences, in our DFT code (154 atoms): 139 s on 8 vCPUs (AMD EPYC).", "r²SCAN relaxation and single point, in our DFT code (154 atoms): 11 s on one H200.", "single points in r²SCAN, HSE06, DD-PBE0, HISS, with the search for lower states, in our DFT code (154 atoms): 92 s on one H200.", "single points in HSE06, with the search for lower states, in our DFT code (154 atoms): 34 s on one H200."]}